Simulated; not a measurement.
{"formula": "Sr2Mg", "space_group": "P4/mmm", "property": "plasma frequency and Fermi velocity", "method": {"name": "r²SCAN", "program": "The DFT code and BoltzTraP2 26.3.1", "known_error": "In our tests on 28 metals, its plasma frequencies missed the measured ones by 13% in the median and were mostly too high, most of all in the magnets Fe and FeSn, at 1.7 and 2.6 times the measured."}, "notes": ["BoltzTraP2 interpolated the bands from 1356 irreducible k-points. The sums over the Fermi surface are at 300 K, without spin–orbit coupling. The plasma frequency is Drude's, unscreened. All electrons are taken to have one mean free path λ, which isn't calculated. Correlations that make electrons heavier are left out."], "structure": {"cell": {"a": 4.231, "c": 14.587}, "sites": [["Sr", "1a", 0, 0, 0], ["Sr", "1d", 0.5, 0.5, 0.5], ["Sr", "2g", 0, 0, 0.2839], ["Mg", "2h", 0.5, 0.5, 0.1426]], "relaxed_in": "r²SCAN", "starting_structure": "a calculated one from the Alexandria database"}, "values": {"plasma_frequency_eV": 3.41, "rms_fermi_velocity_1e5_m_per_s": 4.36, "resistivity_times_mean_free_path_1e-16_ohm_m2": 20.5, "lowest_plasma_frequency_eV": 3.05, "highest_plasma_frequency_eV": 3.58, "resistivity_times_mean_free_path_along_best_axis_1e-16_ohm_m2": 19.7, "resistivity_times_mean_free_path_along_worst_axis_1e-16_ohm_m2": 22.4}, "ground_state": {"method": "r²SCAN", "program": "dft", "energy_above_hull_meV_per_atom": 28, "magnetic_order": "none"}, "notes_on_the_results": {"notes": ["The plasma frequency is 3.58 eV in the ab plane and 3.05 along c, with a root mean square of 3.41. On their own k-mesh, these sums have 1.02 states per eV and atom at the Fermi level.", "The resistivity times λ is 19.7 × 10⁻¹⁶ Ω m² in the ab plane and 22.4 along c, with a harmonic mean of 20.5."]}, "run_times": {"this_property": ["r²SCAN single point with band energies, 2 runs (6 atoms, 243 k-points): 11 s (bands at 44 k-points) and 12 s (bands at 90 k-points) on 4 vCPUs (AMD EPYC).", "r²SCAN single point with band energies, 7 runs (6 atoms, 243 k-points): from 6 s (bands at 225 k-points) to 19 s (bands at 1,356 k-points) on 16 vCPUs (AMD EPYC), summing to 63 s.", "BoltzTraP2, band interpolation and Boltzmann transport, 5 runs (6 atoms, 7 bands): from 4 s (44 irreducible k-points) to 13 s (1,356 irreducible k-points) on 4 vCPUs (AMD EPYC), summing to 33 s.", "Together these used 21 vCPU-minutes."]}}